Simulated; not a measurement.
{"formula": "Ca4MgPd5", "space_group": "P4/mmm", "property": "plasma frequency and Fermi velocity", "method": {"name": "r²SCAN", "program": "The DFT code and BoltzTraP2 26.3.1", "known_error": "In our tests on 28 metals, its plasma frequencies missed the measured ones by 13% in the median and were mostly too high, most of all in the magnets Fe and FeSn, at 1.7 and 2.6 times the measured."}, "notes": ["BoltzTraP2 interpolated the bands from 4466 irreducible k-points. The sums over the Fermi surface are at 300 K, without spin–orbit coupling. The plasma frequency is Drude's, unscreened. All electrons are taken to have one mean free path λ, which isn't calculated. Correlations that make electrons heavier are left out."], "values": {"plasma_frequency_eV": 4.84, "rms_fermi_velocity_1e5_m_per_s": 7.29, "resistivity_times_mean_free_path_1e-16_ohm_m2": 16.5, "lowest_plasma_frequency_eV": 4.62, "highest_plasma_frequency_eV": 4.95, "resistivity_times_mean_free_path_along_best_axis_1e-16_ohm_m2": 15.0, "resistivity_times_mean_free_path_along_worst_axis_1e-16_ohm_m2": 20.7}, "structure": {"cell": {"a": 3.421, "c": 17.387}, "sites": [["Ca", "2g", 0, 0, 0.1896], ["Ca", "2g", 0, 0, 0.3964], ["Mg", "1a", 0, 0, 0], ["Pd", "1d", 0.5, 0.5, 0.5], ["Pd", "2h", 0.5, 0.5, 0.0817], ["Pd", "2h", 0.5, 0.5, 0.2926]], "relaxed_in": "r²SCAN", "starting_structure": "a calculated one from the Alexandria database"}, "ground_state": {"method": "r²SCAN", "program": "dft", "energy_above_hull_meV_per_atom": 36, "magnetic_order": "none"}, "notes_on_the_results": {"notes": ["The plasma frequency is 4.95 eV in the ab plane and 4.62 along c, with a root mean square of 4.84. On their own k-mesh, these sums have 0.34 states per eV and atom at the Fermi level.", "The resistivity times λ is 15.0 × 10⁻¹⁶ Ω m² in the ab plane and 20.7 along c, with a harmonic mean of 16.5."]}, "run_times": {"this_property": ["r²SCAN single point with band energies (10 atoms, 256 k-points, bands at 56 k-points): 27 s on 4 vCPUs (AMD EPYC).", "r²SCAN single point with band energies, 14 runs (10 atoms, 256 k-points): from 11 s (bands at 320 k-points) to 36 s (bands at 1,116 k-points) on 16 vCPUs, summing to 5.0 min.", "BoltzTraP2, band interpolation and Boltzmann transport, 5 runs (10 atoms, 9 bands): from 13 s (56 irreducible k-points) to 29 s (1,680 irreducible k-points) on 4 vCPUs, summing to 87 s.", "BoltzTraP2, band interpolation and Boltzmann transport (10 atoms, 9 bands, 4,466 irreducible k-points): 2.2 min on 32 vCPUs (AMD EPYC).", "Together these used 2.6 vCPU-hours."]}}